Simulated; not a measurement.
{"formula": "BaLaMgSbO6", "space_group": "F-43m", "property": "band gap", "method": {"name": "HSE06, without phonons or spin–orbit coupling, but for the values that name the coupling", "program": "dft"}, "notes": ["The change that spin–orbit coupling makes to the gap is from HSE06 made self-consistent with it."], "caution": "The crystal's structure or ground state is in some doubt; see the notes after the results.", "values": {"band_gap_eV": 5.24, "gap_type": "direct", "valence_top_at": "Γ", "conduction_bottom_at": "Γ", "least_direct_gap_eV": 5.24, "band_gap_with_spin_orbit_eV": 5.23, "least_direct_gap_with_spin_orbit_eV": 5.23}, "structure": {"cell": {"a": 8.038}, "sites": [["Ba", "4a", 0, 0, 0], ["La", "4b", 0.5, 0.5, 0.5], ["Mg", "4c", 0.25, 0.25, 0.25], ["Sb", "4d", 0.75, 0.75, 0.75], ["O", "24g", 0.5048, 0.25, 0.25]], "relaxed_in": "r²SCAN", "starting_structure": "a calculated one from the Alexandria database"}, "ground_state": {"method": "r²SCAN", "program": "dft", "energy_above_hull_meV_per_atom": 50, "band_gap_eV": 3.94, "band_gap_with_spin_orbit_eV": 3.85, "magnetic_order": "none"}, "notes_on_the_results": {"notes": ["The remaining notes are on the crystal's structure and ground state.", "The crystal lies 50 meV per atom above another structure of this formula, one from our own calculations in space group P2_1/m."], "on_the_method": {"known_error": "In our tests on crystals other than halides to which it gave 4 to 6 eV, HSE06 missed 14 measured band gaps by 0.4 eV on average, nearly always too narrow, and 28 edges of absorption by as much, either way."}}, "run_times": {"this_property": ["HSE06 single point (10 atoms, 4×4×4 k-mesh): 14 s on 16 vCPUs (AMD EPYC).", "HSE06 single point with band energies (10 atoms, 3×3×3 k-mesh, bands at 1 k-point): 13 s on 16 vCPUs (AMD EPYC).", "HSE06+SOC single point with band energies (10 atoms, 3×3×3 k-mesh, bands at 1 k-point): 51 s on 16 vCPUs (AMD EPYC).", "Together these used 21 vCPU-minutes."]}}